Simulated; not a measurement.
{"formula": "C9H7AgN2", "space_group": "P2_1", "property": "refractive index and optical absorption", "method": {"name": "r²SCAN+rVV10 by independent particles, moved to HSE06's gap, without excitons, local fields, phonons or spin–orbit coupling", "program": "dft", "known_error": "In our tests on 54 crystals with direct gaps over 1.2 eV, it missed the refractive index measured below the gap by 3% on average, while Abbe numbers were about a quarter too high, and absorption near the edge was often only half the measured."}, "notes": ["Local fields would lower the index and the absorption most for light polarised perpendicular to its chains.", "The onsets share the error of HSE06's gap. In our tests on 80 compounds of Cu or Ag, HSE06 missed the measured gap by 0.35 eV on average, and was usually too narrow.", "Coordinates of k are in the reciprocal axes of the conventional cell.", "The remaining notes are on the crystal's structure and ground state.", "The gap in r²SCAN+rVV10 is typically 20 to 30% too narrow, by our tests."], "structure": {"cell": {"a": 9.782, "b": 6.649, "c": 12.36, "beta": 102.23}, "sites": [["Ag", "2a", 0.0096, -0.0092, 0.3781], ["Ag", "2a", 0.0511, 0.0185, 0.8836], ["C", "2a", 0.013, 0.0152, 0.1258], ["C", "2a", 0.0429, 0.0083, 0.6285], ["C", "2a", 0.1378, 0.543, 0.9105], ["C", "2a", 0.1615, 0.4717, 0.3329], ["C", "2a", 0.1748, 0.4457, 0.445], ["C", "2a", 0.1925, 0.0442, 0.6396], ["C", "2a", 0.2141, 0.6477, 0.8444], ["C", "2a", 0.2097, 0.4721, 0.0135], ["C", "2a", 0.2205, 0.9902, 0.2301], ["C", "2a", 0.2327, 0.9841, 0.1214], ["C", "2a", 0.2621, 0.1852, 0.7159], ["C", "2a", 0.2685, 0.942, 0.5725], ["C", "2a", 0.3563, 0.6834, 0.8811], ["C", "2a", 0.3511, 0.5107, 0.0507], ["C", "2a", 0.4024, 0.2287, 0.7219], ["C", "2a", 0.409, 0.9852, 0.5789], ["C", "2a", 0.4255, 0.6172, 0.9852], ["C", "2a", 0.476, 0.1305, 0.6526], ["N", "2a", 0.0244, 0.5118, 0.2871], ["N", "2a", 0.0454, 0.4695, 0.4689], ["N", "2a", 0.082, 0.01, 0.2323], ["N", "2a", 0.1019, 0.0004, 0.056], ["H", "2a", 0.1612, 0.7026, 0.7637], ["H", "2a", 0.155, 0.3825, 0.0642], ["H", "2a", 0.2049, 0.2647, 0.7689], ["H", "2a", 0.2177, 0.8254, 0.5166], ["H", "2a", 0.2384, 0.4582, 0.2825], ["H", "2a", 0.2657, 0.4117, 0.5086], ["H", "2a", 0.3, 0.9835, 0.3053], ["H", "2a", 0.3243, 0.9696, 0.0865], ["H", "2a", 0.4117, 0.7657, 0.8279], ["H", "2a", 0.4036, 0.4568, 0.1315], ["H", "2a", 0.4538, 0.3408, 0.7803], ["H", "2a", 0.4148, 0.6656, 0.343], ["H", "2a", 0.4667, 0.904, 0.5267], ["H", "2a", 0.4642, 0.1489, -0.0152]], "relaxed_in": "r²SCAN+rVV10", "starting_structure": "a measured one from the Crystallography Open Database"}, "values": {"refractive_index_at_long_wavelengths": 1.89, "electronic_permittivity": 3.58, "refractive_index_at_589_nm": 1.97, "refractive_index_at_589_nm_by_polarisation": {"along b": 1.72, "along c": 1.95, "perpendicular to the bc plane": 2.2}, "birefringence_at_long_wavelengths": 0.392, "birefringence_at_589_nm": 0.476, "abbe_number": 15, "onset_of_direct_absorption_at_1_per_μm_eV": 3.79, "onset_above_band_gap_eV": 0.02, "onset_of_direct_absorption_at_10_per_μm_eV": 4.01, "direct_absorption_at_589_nm_per_μm": 0, "efficiency_of_an_ideal_solar_cell_0.5_μm_thick_by_direct_absorption_percent": 0.3}, "ground_state": {"method": "r²SCAN+rVV10", "program": "dft", "energy_above_hull_meV_per_atom": 214, "magnetic_order": "none"}, "notes_on_the_results": {"notes": ["Every transition is moved up by 0.70 eV, which makes the least direct gap 3.78 eV, as in HSE06. That is also its band gap.", "The transition across r²SCAN+rVV10's least direct gap, at the zone-boundary point k = (0.5, 0, 0), is weak: its Kane energy 2|p|²/m is 0.41 eV, as a mean over polarisations. The first transition at that point whose mean Kane energy is 1 eV or more lies 0.25 eV higher.", "Some polarisation reaches 1 per μm at 3.78 eV, and at 3.93 eV all of them do, a spread of 0.14 eV. The first polarisation lies at 4° from a and the last along b, 90° apart.", "Up to 11 eV, the mean ε₂, smoothed by 0.1 eV, has peaks of 5.3 at 4.2 eV and 4.5 at 6.1 eV.", "The remaining notes are on the crystal's structure and ground state.", "Its volume ends 9% smaller than in the measured structure from which it began. The calculation leaves out thermal and zero-point expansion."]}, "run_times": {"this_property": ["HSE06 single point with band energies (76 atoms, 8 k-points, bands at 5 k-points): 50 s on 32 vCPUs (AMD EPYC).", "r²SCAN+rVV10 single point with independent-particle optics (76 atoms, 24 k-points, 12-point k-mesh for the optics, 331 bands, k·p interpolation between the k-points): 75 s on 16 vCPUs (AMD EPYC).", "r²SCAN+rVV10 single point with independent-particle optics (76 atoms, 24 k-points, 1 k-point for the optics, 107 empty bands): 67 s on 16 vCPUs (AMD EPYC).", "Together these used 65 vCPU-minutes."]}}